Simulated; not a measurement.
{"formula": "BaAl4S7", "space_group": "Pmn2_1", "property": "shifts of the vibrations at Γ with pressure", "method": {"name": "harmonic modes at Γ, from force constants by perturbation theory in r²SCAN, in cells with 2% less and more volume, with the shape and atoms relaxed", "program": "The DFT code, with our own scripts for the modes and their slopes", "known_error": "In our tests on 14 insulators without moments, half of 62 measured slopes, all under 10 cm⁻¹ per GPa, were met within 0.4, and nine in ten within 1.1."}, "notes": ["A Grüneisen parameter is −d ln ν/d ln V, and a slope is that times the frequency over the bulk modulus, both at zero pressure and 0 K.", "Under 50 cm⁻¹ neither a Grüneisen parameter nor a slope counts as a value, since a small error in the forces can change them much.", "In our tests, two codes' Grüneisen parameters differed by up to 0.15 for lines above 170 cm⁻¹, and mostly by up to 0.4 for those from 90 to 150, and none under 90 was compared. For a line near 90 cm⁻¹ that pressure softens fast, they were −5.9 and −4.4.", "Polar modes are taken at their transverse frequencies.", "The remaining notes are on the crystal's structure and ground state.", "The gap in r²SCAN is typically 20 to 30% too narrow, by our tests."], "values": {"highest_mode_slope_cm-1_per_GPa": 6.4, "highest_mode_gruneisen_parameter": 0.41, "least_gruneisen_parameter_of_modes_from_50_cm-1": -0.05, "modes": [{"frequency_cm-1": 37, "symmetry": "B2", "allowed_in": "Raman and infrared", "gruneisen_parameter": null, "slope_cm-1_per_GPa": null, "kinetic_energy_and_motion": "Ba 98%"}, {"frequency_cm-1": 41, "symmetry": "A1", "allowed_in": "Raman and infrared", "gruneisen_parameter": null, "slope_cm-1_per_GPa": null, "kinetic_energy_and_motion": "Ba 88%"}, {"frequency_cm-1": 45, "symmetry": "B1", "allowed_in": "Raman and infrared", "gruneisen_parameter": null, "slope_cm-1_per_GPa": null, "kinetic_energy_and_motion": "Ba 43%, S 38%, Al 19%"}, {"frequency_cm-1": 49, "symmetry": "A1", "allowed_in": "Raman and infrared", "gruneisen_parameter": null, "slope_cm-1_per_GPa": null, "kinetic_energy_and_motion": "Ba 77%, S 15%"}, {"frequency_cm-1": 52, "symmetry": "A2", "allowed_in": "Raman", "gruneisen_parameter": 2.0, "slope_cm-1_per_GPa": 3.0, "kinetic_energy_and_motion": "S 64%, Al 33%"}, {"frequency_cm-1": 56, "symmetry": "B2", "allowed_in": "Raman and infrared", "gruneisen_parameter": 2.2, "slope_cm-1_per_GPa": 3.5, "kinetic_energy_and_motion": "Ba 67%, S 21%"}, {"frequency_cm-1": 60, "symmetry": "A2", "allowed_in": "Raman", "gruneisen_parameter": 2.8, "slope_cm-1_per_GPa": 4.7, "kinetic_energy_and_motion": "Ba 88%"}, {"frequency_cm-1": 71, "symmetry": "B1", "allowed_in": "Raman and infrared", "gruneisen_parameter": 0.8, "slope_cm-1_per_GPa": 1.6, "kinetic_energy_and_motion": "S 49%, Ba 27%, Al 24%"}, {"frequency_cm-1": 93, "symmetry": "A1", "allowed_in": "Raman and infrared", "gruneisen_parameter": 0.5, "slope_cm-1_per_GPa": 1.4, "kinetic_energy_and_motion": "S 78%, Al 20%"}, {"frequency_cm-1": 98, "symmetry": "A2", "allowed_in": "Raman", "gruneisen_parameter": 0.8, "slope_cm-1_per_GPa": 2.2, "kinetic_energy_and_motion": "S 79%, Al 20%"}, {"frequency_cm-1": 98, "symmetry": "B2", "allowed_in": "Raman and infrared", "gruneisen_parameter": 0.9, "slope_cm-1_per_GPa": 2.6, "kinetic_energy_and_motion": "S 78%, Al 21%"}, {"frequency_cm-1": 103, "symmetry": "A2", "allowed_in": "Raman", "gruneisen_parameter": 0.0, "slope_cm-1_per_GPa": 0.0, "kinetic_energy_and_motion": "S 71%, Al 24%"}, {"frequency_cm-1": 111, "symmetry": "B2", "allowed_in": "Raman and infrared", "gruneisen_parameter": 1.6, "slope_cm-1_per_GPa": 5.0, "kinetic_energy_and_motion": "S 68%, Al 30%"}, {"frequency_cm-1": 113, "symmetry": "B1", "allowed_in": "Raman and infrared", "gruneisen_parameter": 1.3, "slope_cm-1_per_GPa": 4.3, "kinetic_energy_and_motion": "S 92%"}, {"frequency_cm-1": 119, "symmetry": "B2", "allowed_in": "Raman and infrared", "gruneisen_parameter": 1.4, "slope_cm-1_per_GPa": 4.6, "kinetic_energy_and_motion": "S 94%"}, {"frequency_cm-1": 122, "symmetry": "A1", "allowed_in": "Raman and infrared", "gruneisen_parameter": 0.8, "slope_cm-1_per_GPa": 2.7, "kinetic_energy_and_motion": "S 88%"}, {"frequency_cm-1": 135, "symmetry": "A2", "allowed_in": "Raman", "gruneisen_parameter": 0.1, "slope_cm-1_per_GPa": 0.6, "kinetic_energy_and_motion": "S 78%, Al 21%"}, {"frequency_cm-1": 137, "symmetry": "A1", "allowed_in": "Raman and infrared", "gruneisen_parameter": 1.3, "slope_cm-1_per_GPa": 5.2, "kinetic_energy_and_motion": "S 78%, Al 21%"}, {"frequency_cm-1": 147, "symmetry": "B1", "allowed_in": "Raman and infrared", "gruneisen_parameter": 0.4, "slope_cm-1_per_GPa": 1.5, "kinetic_energy_and_motion": "S 63%, Al 37%"}, {"frequency_cm-1": 154, "symmetry": "A2", "allowed_in": "Raman", "gruneisen_parameter": 0.1, "slope_cm-1_per_GPa": 0.6, "kinetic_energy_and_motion": "S 62%, Al 38%"}, {"frequency_cm-1": 155, "symmetry": "A1", "allowed_in": "Raman and infrared", "gruneisen_parameter": 0.6, "slope_cm-1_per_GPa": 2.7, "kinetic_energy_and_motion": "S 84%, Al 16%"}, {"frequency_cm-1": 160, "symmetry": "B1", "allowed_in": "Raman and infrared", "gruneisen_parameter": 0.1, "slope_cm-1_per_GPa": 0.5, "kinetic_energy_and_motion": "S 90%"}, {"frequency_cm-1": 164, "symmetry": "B2", "allowed_in": "Raman and infrared", "gruneisen_parameter": 0.3, "slope_cm-1_per_GPa": 1.5, "kinetic_energy_and_motion": "S 87%"}, {"frequency_cm-1": 170, "symmetry": "A1", "allowed_in": "Raman and infrared", "gruneisen_parameter": 0.38, "slope_cm-1_per_GPa": 1.8, "kinetic_energy_and_motion": "S 72%, Al 28%"}, {"frequency_cm-1": 173, "symmetry": "B2", "allowed_in": "Raman and infrared", "gruneisen_parameter": 0.61, "slope_cm-1_per_GPa": 3.0, "kinetic_energy_and_motion": "S 77%, Al 23%"}, {"frequency_cm-1": 178, "symmetry": "A2", "allowed_in": "Raman", "gruneisen_parameter": 0.38, "slope_cm-1_per_GPa": 1.9, "kinetic_energy_and_motion": "S 72%, Al 28%"}, {"frequency_cm-1": 183, "symmetry": "B1", "allowed_in": "Raman and infrared", "gruneisen_parameter": -0.05, "slope_cm-1_per_GPa": -0.3, "kinetic_energy_and_motion": "S 58%, Al 42%"}, {"frequency_cm-1": 195, "symmetry": "A1", "allowed_in": "Raman and infrared", "gruneisen_parameter": 0.52, "slope_cm-1_per_GPa": 2.9, "kinetic_energy_and_motion": "S 74%, Al 26%"}, {"frequency_cm-1": 197, "symmetry": "A2", "allowed_in": "Raman", "gruneisen_parameter": -0.04, "slope_cm-1_per_GPa": -0.2, "kinetic_energy_and_motion": "Al 50%, S 49%"}, {"frequency_cm-1": 198, "symmetry": "B2", "allowed_in": "Raman and infrared", "gruneisen_parameter": 0.47, "slope_cm-1_per_GPa": 2.6, "kinetic_energy_and_motion": "S 81%, Al 19%"}, {"frequency_cm-1": 200, "symmetry": "A1", "allowed_in": "Raman and infrared", "gruneisen_parameter": 0.2, "slope_cm-1_per_GPa": 1.2, "kinetic_energy_and_motion": "S 57%, Al 43%"}, {"frequency_cm-1": 212, "symmetry": "B1", "allowed_in": "Raman and infrared", "gruneisen_parameter": 0.24, "slope_cm-1_per_GPa": 1.4, "kinetic_energy_and_motion": "S 68%, Al 32%"}, {"frequency_cm-1": 212, "symmetry": "B2", "allowed_in": "Raman and infrared", "gruneisen_parameter": 0.37, "slope_cm-1_per_GPa": 2.2, "kinetic_energy_and_motion": "S 71%, Al 29%"}, {"frequency_cm-1": 217, "symmetry": "B1", "allowed_in": "Raman and infrared", "gruneisen_parameter": 0.18, "slope_cm-1_per_GPa": 1.1, "kinetic_energy_and_motion": "S 57%, Al 43%"}, {"frequency_cm-1": 228, "symmetry": "A2", "allowed_in": "Raman", "gruneisen_parameter": 0.28, "slope_cm-1_per_GPa": 1.8, "kinetic_energy_and_motion": "S 66%, Al 34%"}, {"frequency_cm-1": 228, "symmetry": "A1", "allowed_in": "Raman and infrared", "gruneisen_parameter": 0.21, "slope_cm-1_per_GPa": 1.4, "kinetic_energy_and_motion": "S 63%, Al 37%"}, {"frequency_cm-1": 236, "symmetry": "B2", "allowed_in": "Raman and infrared", "gruneisen_parameter": 0.19, "slope_cm-1_per_GPa": 1.3, "kinetic_energy_and_motion": "S 53%, Al 47%"}, {"frequency_cm-1": 256, "symmetry": "A2", "allowed_in": "Raman", "gruneisen_parameter": 0.81, "slope_cm-1_per_GPa": 5.9, "kinetic_energy_and_motion": "S 83%, Al 17%"}, {"frequency_cm-1": 264, "symmetry": "A1", "allowed_in": "Raman and infrared", "gruneisen_parameter": 0.95, "slope_cm-1_per_GPa": 7.1, "kinetic_energy_and_motion": "S 82%, Al 18%"}, {"frequency_cm-1": 319, "symmetry": "B1", "allowed_in": "Raman and infrared", "gruneisen_parameter": 0.47, "slope_cm-1_per_GPa": 4.3, "kinetic_energy_and_motion": "S 79%, Al 20%"}, {"frequency_cm-1": 320, "symmetry": "B2", "allowed_in": "Raman and infrared", "gruneisen_parameter": 0.61, "slope_cm-1_per_GPa": 5.5, "kinetic_energy_and_motion": "S 83%, Al 17%"}, {"frequency_cm-1": 347, "symmetry": "B1", "allowed_in": "Raman and infrared", "gruneisen_parameter": 0.4, "slope_cm-1_per_GPa": 3.9, "kinetic_energy_and_motion": "S 90%"}, {"frequency_cm-1": 351, "symmetry": "A1", "allowed_in": "Raman and infrared", "gruneisen_parameter": 0.46, "slope_cm-1_per_GPa": 4.6, "kinetic_energy_and_motion": "S 88%; stretches Al–S"}, {"frequency_cm-1": 353, "symmetry": "B2", "allowed_in": "Raman and infrared", "gruneisen_parameter": 0.49, "slope_cm-1_per_GPa": 4.9, "kinetic_energy_and_motion": "S 93%"}, {"frequency_cm-1": 357, "symmetry": "A2", "allowed_in": "Raman", "gruneisen_parameter": 0.25, "slope_cm-1_per_GPa": 2.5, "kinetic_energy_and_motion": "S 90%; stretches Al–S"}, {"frequency_cm-1": 392, "symmetry": "A2", "allowed_in": "Raman", "gruneisen_parameter": 0.45, "slope_cm-1_per_GPa": 5.0, "kinetic_energy_and_motion": "S 57%, Al 43%; stretches Al–S"}, {"frequency_cm-1": 392, "symmetry": "A1", "allowed_in": "Raman and infrared", "gruneisen_parameter": 0.45, "slope_cm-1_per_GPa": 5.0, "kinetic_energy_and_motion": "S 57%, Al 43%; stretches Al–S"}, {"frequency_cm-1": 398, "symmetry": "B2", "allowed_in": "Raman and infrared", "gruneisen_parameter": 0.5, "slope_cm-1_per_GPa": 5.7, "kinetic_energy_and_motion": "Al 58%, S 42%; stretches Al–S"}, {"frequency_cm-1": 399, "symmetry": "B1", "allowed_in": "Raman and infrared", "gruneisen_parameter": 0.5, "slope_cm-1_per_GPa": 5.6, "kinetic_energy_and_motion": "S 50%, Al 50%; stretches Al–S"}, {"frequency_cm-1": 413, "symmetry": "A2", "allowed_in": "Raman", "gruneisen_parameter": 0.49, "slope_cm-1_per_GPa": 5.8, "kinetic_energy_and_motion": "S 51%, Al 49%; stretches Al–S"}, {"frequency_cm-1": 416, "symmetry": "A1", "allowed_in": "Raman and infrared", "gruneisen_parameter": 0.57, "slope_cm-1_per_GPa": 6.7, "kinetic_energy_and_motion": "Al 50%, S 50%; stretches Al–S"}, {"frequency_cm-1": 417, "symmetry": "B1", "allowed_in": "Raman and infrared", "gruneisen_parameter": 0.46, "slope_cm-1_per_GPa": 5.4, "kinetic_energy_and_motion": "Al 55%, S 45%; stretches Al–S"}, {"frequency_cm-1": 421, "symmetry": "B1", "allowed_in": "Raman and infrared", "gruneisen_parameter": 0.45, "slope_cm-1_per_GPa": 5.4, "kinetic_energy_and_motion": "Al 57%, S 43%; stretches Al–S"}, {"frequency_cm-1": 424, "symmetry": "B2", "allowed_in": "Raman and infrared", "gruneisen_parameter": 0.53, "slope_cm-1_per_GPa": 6.3, "kinetic_energy_and_motion": "Al 54%, S 46%; stretches Al–S"}, {"frequency_cm-1": 428, "symmetry": "A2", "allowed_in": "Raman", "gruneisen_parameter": 0.52, "slope_cm-1_per_GPa": 6.3, "kinetic_energy_and_motion": "Al 55%, S 45%; stretches Al–S"}, {"frequency_cm-1": 432, "symmetry": "B2", "allowed_in": "Raman and infrared", "gruneisen_parameter": 0.52, "slope_cm-1_per_GPa": 6.4, "kinetic_energy_and_motion": "Al 52%, S 48%; stretches Al–S"}, {"frequency_cm-1": 439, "symmetry": "A1", "allowed_in": "Raman and infrared", "gruneisen_parameter": 0.57, "slope_cm-1_per_GPa": 7.2, "kinetic_energy_and_motion": "Al 56%, S 44%; stretches Al–S"}, {"frequency_cm-1": 450, "symmetry": "B1", "allowed_in": "Raman and infrared", "gruneisen_parameter": 0.42, "slope_cm-1_per_GPa": 5.3, "kinetic_energy_and_motion": "Al 51%, S 49%; stretches Al–S"}, {"frequency_cm-1": 451, "symmetry": "A2", "allowed_in": "Raman", "gruneisen_parameter": 0.42, "slope_cm-1_per_GPa": 5.4, "kinetic_energy_and_motion": "Al 58%, S 42%; stretches Al–S"}, {"frequency_cm-1": 453, "symmetry": "A1", "allowed_in": "Raman and infrared", "gruneisen_parameter": 0.43, "slope_cm-1_per_GPa": 5.5, "kinetic_energy_and_motion": "Al 57%, S 43%; stretches Al–S"}, {"frequency_cm-1": 455, "symmetry": "B2", "allowed_in": "Raman and infrared", "gruneisen_parameter": 0.52, "slope_cm-1_per_GPa": 6.8, "kinetic_energy_and_motion": "Al 61%, S 39%; stretches Al–S"}, {"frequency_cm-1": 472, "symmetry": "A1", "allowed_in": "Raman and infrared", "gruneisen_parameter": 0.55, "slope_cm-1_per_GPa": 7.4, "kinetic_energy_and_motion": "Al 65%, S 35%; stretches Al–S"}, {"frequency_cm-1": 472, "symmetry": "B1", "allowed_in": "Raman and infrared", "gruneisen_parameter": 0.52, "slope_cm-1_per_GPa": 7.0, "kinetic_energy_and_motion": "Al 55%, S 45%; stretches Al–S"}, {"frequency_cm-1": 475, "symmetry": "B2", "allowed_in": "Raman and infrared", "gruneisen_parameter": 0.51, "slope_cm-1_per_GPa": 6.9, "kinetic_energy_and_motion": "Al 66%, S 34%; stretches Al–S"}, {"frequency_cm-1": 493, "symmetry": "A2", "allowed_in": "Raman", "gruneisen_parameter": 0.42, "slope_cm-1_per_GPa": 5.9, "kinetic_energy_and_motion": "Al 52%, S 48%; stretches Al–S"}, {"frequency_cm-1": 498, "symmetry": "A2", "allowed_in": "Raman", "gruneisen_parameter": 0.49, "slope_cm-1_per_GPa": 6.9, "kinetic_energy_and_motion": "Al 66%, S 34%; stretches Al–S"}, {"frequency_cm-1": 506, "symmetry": "A1", "allowed_in": "Raman and infrared", "gruneisen_parameter": 0.52, "slope_cm-1_per_GPa": 7.5, "kinetic_energy_and_motion": "Al 65%, S 35%; stretches Al–S"}, {"frequency_cm-1": 514, "symmetry": "B1", "allowed_in": "Raman and infrared", "gruneisen_parameter": 0.42, "slope_cm-1_per_GPa": 6.1, "kinetic_energy_and_motion": "Al 65%, S 35%; stretches Al–S"}, {"frequency_cm-1": 554, "symmetry": "B2", "allowed_in": "Raman and infrared", "gruneisen_parameter": 0.41, "slope_cm-1_per_GPa": 6.4, "kinetic_energy_and_motion": "Al 63%, S 37%; stretches Al–S"}], "bulk_modulus_GPa": 35, "percent_change_of_axes_for_1_percent_of_volume": {"a": 0.39, "b": 0.3, "c": 0.31}}, "structure": {"cell": {"a": 14.908, "b": 6.253, "c": 5.924}, "sites": [["Ba", "2a", 0, 0.1566, 0], ["Al", "4b", 0.1194, 0.6711, 0.4009], ["Al", "4b", 0.2479, 0.1848, 0.4179], ["S", "2a", 0, 0.856, 0.5152], ["S", "4b", 0.1168, 0.3283, 0.5058], ["S", "4b", 0.1193, 0.6939, 0.0232], ["S", "4b", 0.2511, 0.1672, 0.0286]], "relaxed_in": "r²SCAN", "starting_structure": "a measured one from the Crystallography Open Database"}, "ground_state": {"method": "r²SCAN", "program": "dft", "energy_above_hull_meV_per_atom": 0, "magnetic_order": "none"}, "notes_on_the_results": {"notes": ["A separate calculation of its harmonic spectrum, by frozen waves, found no imaginary mode at its own wavevectors."]}, "run_times": {"this_property": ["r²SCAN relaxation in a fixed cell, 8 runs (24 atoms, 80 k-points): from 23 s (3 steps) to 48 s (6 steps) on 16 vCPUs (AMD EPYC), summing to 4.3 min.", "r²SCAN DFPT Γ-point phonons with their ground state, 3 runs (24 atoms, 18 k-points): 52 to 64 s each on 16 vCPUs (AMD EPYC), summing to 3.0 min.", "Together these used 1.9 vCPU-hours."]}}